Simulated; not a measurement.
{"formula": "La2YPt9", "space_group": "R-3m", "property": "electric field gradients and quadrupole couplings", "method": {"name": "r²SCAN", "program": "dft", "known_error": "These runs use's own PAW data, which differ from the ground state's."}, "notes": ["The gradients are for atoms at rest. Vzz is the tensor's principal value of largest size. A site's number counts its element's sites in the structure's order.", "Spin–orbit coupling is left out, which can move the gradients at and beside Pt. In our tests it moved some heavy elements' by next to nothing, and Bi's in Bi₂Se₃ by over half."], "caution": "Some of these results are doubtful; see the notes after them.", "structure": {"cell": {"a": 5.409, "c": 27.046}, "sites": [["La", "6c", 0, 0, 0.1388], ["Y", "3a", 0, 0, 0], ["Pt", "3b", 0, 0, 0.5], ["Pt", "6c", 0, 0, 0.3327], ["Pt", "18h", 0.1656, 0.8344, 0.2502]], "relaxed_in": "r²SCAN", "starting_structure": "a calculated one from the Alexandria database"}, "values": {"sites": {"La": {"Vzz_1e21_V_per_m2": null}, "Y": {"Vzz_1e21_V_per_m2": 11.3, "asymmetry": 0.0}, "Pt1": {"Vzz_1e21_V_per_m2": -27.5, "asymmetry": 0.0, "Vzz_axis": "along c"}, "Pt2": {"Vzz_1e21_V_per_m2": -9.55, "asymmetry": 0.0, "Vzz_axis": "along c"}, "Pt3": {"Vzz_1e21_V_per_m2": -23.4, "asymmetry": 0.68, "Vzz_axis": "at 30° to its shortest bond (to Pt)"}}}, "ground_state": {"method": "r²SCAN", "program": "dft", "energy_above_hull_meV_per_atom": 65, "magnetic_order": "none"}, "notes_on_the_results": {"notes": ["In 10²¹ V/m², Vzz comes out as −0.23 (asymmetry 0.00) at La. That isn't given as a value, since it changes much with the k-points.", "By Löwdin's projections in the DFT code, Pt1's d orbitals hold 8.96 electrons, and dxy + dx²−y² − (dxz + dyz)/2 − dz² is +0.13, with z along the axis of Vzz; Pt2's d orbitals hold 9.05 electrons, and dxy + dx²−y² − (dxz + dyz)/2 − dz² is +0.20, with z along the axis of Vzz; Pt3's d orbitals hold 8.96 electrons, and dxy + dx²−y² − (dxz + dyz)/2 − dz² is +0.09, with z along the axis of Vzz. These counts move charge from anions to cations, so they compare only between sites with like neighbours, and to about 0.03 electron. A positive imbalance makes Vzz more positive, but uneven p orbitals, which aren't counted, often outweigh it.", "The gradient at Pt1, Pt2 and Pt3 is what is left of large parts that cancel.", "At Y, a coarser mesh of k-points may change the gradient by up to a quarter, or by 0.04 × 10²¹ V/m² where it is small.", "We haven't compared a gradient at Pt1, Pt2 and Pt3 with measurement, so the known error doesn't cover it."]}, "run_times": {"this_property": ["r²SCAN single point with electric field gradients (12 atoms, 864 k-points): 2.6 min on 4 vCPUs (Intel Xeon).", "r²SCAN single point with electric field gradients on a coarser k-mesh as a check (12 atoms, 500 k-points): 43 s on 4 vCPUs (Intel Xeon).", "r²SCAN single point (12 atoms, 500 k-points): 26 s on 4 vCPUs (AMD EPYC).", "Together these used 15 vCPU-minutes."]}}